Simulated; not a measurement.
{"material": "amorphous Sn₇₇Si₂₃ oxide", "family": "amorphous oxide semiconductors", "design": {"base": "Sn", "second": "Si", "second_percent": 23, "third": null, "third_percent": 0, "fourth": null, "fourth_percent": 0}, "nominal_atomic_percent": {"O": 66.67, "Si": 7.67, "Sn": 25.67}, "method": "One cell of this glass, which learned potentials quenched from the melt and DFT then relaxed. One cell's values scatter about the glass's. Springs kept the hot anions from pairing. So fast a quench leaves more disorder than a real glass has, and the composition may really crystallise or unmix. VASP then calculated the cells in r²SCAN+rVV10 at one k-point, without spin. A cell counts as relaxed if no force is over 0.15 eV/Å. A learned potential proposes how the ions follow a strain or a field, and directions in which it slides are pinned. That can leave one cell's modulus a fifth too high. The moduli are Voigt's averages, an upper bound. Neighbours are counted within 1.32 times the cation's usual distance to its three nearest anions, and their means are over the cations. The mean bond length averages each kind of bond's median. The formation energy is from the elements' crystals and molecules, whose runs had their own cutoff and k-meshes, with no correction. The electrons' responses are plain r²SCAN's. ε∞ is from our DFT code, by perturbation theory on a 3×3×3 mesh, with the cells as VASP had relaxed them. The ions' part of κ is VASP's, with Born charges from a finite field at one k-point. The spectrum is VASP's, of independent electrons on a 3×3×3 mesh, with the empty bands raised by HSE06's shift. Tauc's line is fitted where α is 30,000 to 200,000 per cm, and no gap is given where it ends well below the cells' lowest transitions. The index is at 633 nm, from our DFT code's ε∞, with that spectrum's dispersion.", "check_against_measurements": {"summary": "Against measurements on dense films and bulk glasses of oxides and oxynitrides, this method's mean error, and its root-mean-square error in a change, were: density 1% low and 5% (45 cases); Young's modulus 18% low and 21% (29 cases); index 1% high and 3% (34 cases); dielectric constant κ 3% low and 37% (76 cases); Tauc gap 13% low and 23% (31 cases, and 1 with no value). Over amorphous materials of all sorts, they were 1% high and 2% for 50 bond lengths, and 1% high and 13% for 53 coordination numbers. No formation energy or thermal conductivity was compared. Those cases had ε∞ from VASP's finite field at one k-point, so the index and κ with our DFT code's ε∞ haven't been compared with measurements.", "properties": {"density": {"bar": "met", "least_change_taken_as_resolved": "12%"}, "Young's modulus": {"bar": "missed, with an error in a change of 21% (23% among films), against a bar of 11% and 64% for predicting no change", "least_change_taken_as_resolved": "26%"}, "refractive index": {"bar": "missed, with an error in a change of 4.1% among films, against a bar of 3.5% and 19% for predicting no change", "least_change_taken_as_resolved": "7%"}, "dielectric constant κ": {"bar": "missed, with an error in a change of 37% (45% among films), against a bar of 15% and 90% for predicting no change", "least_change_taken_as_resolved": "57%"}, "mean bond length": {"bar": "missed, with an error in a change of 2.7% among films, against a bar of 2% and 22% for predicting no change", "least_change_taken_as_resolved": "4%"}, "mean coordination number": {"bar": "missed, with an error in a change of 13% (15% among films), against a bar of 10% and 69% for predicting no change", "least_change_taken_as_resolved": "17%"}}}, "atoms_in_the_cell": {"O": 68, "Si": 8, "Sn": 26}, "density_g_per_cm3": 5.491, "youngs_modulus_gpa": 96.097, "mean_coordination": 5.412, "mean_bond_length_angstrom": 1.996, "formation_energy_ev_per_atom": -1.965, "static_dielectric_constant": 10.974, "refractive_index": 1.967, "tauc_gap_ev": 2.627, "bulk_modulus_gpa": 79.527, "shear_modulus_gpa": 37.0, "electronic_dielectric_constant": 3.716, "hse06_gap_between_levels_at_gamma_ev": 2.521, "failures": [], "structure_from_the_learned_potential": {"cubic_cell_side_angstrom": 11.031, "positions_angstrom": {"O": [[9.154, 2.586, 10.91], [0.88, 8.46, 2.36], [4.235, 4.819, 3.822], [5.701, 0.111, 7.501], [1.614, 10.967, 8.369], [2.422, 11.013, 0.605], [4.442, 6.8, 2.219], [2.833, 0.96, 3.265], [8.317, 10.788, 7.556], [0.035, 5.15, 10.423], [3.24, 5.03, 9.549], [0.178, 0.483, 2.695], [1.905, 3.601, 3.854], [8.009, 5.672, 3.879], [7.36, 9.076, 6.137], [9.361, 6.794, 9.126], [6.697, 10.458, 9.768], [6.569, 2.977, 10.883], [5.387, 8.456, 4.708], [2.859, 5.633, 6.438], [4.48, 4.028, 0.958], [0.986, 6.686, 8.43], [8.181, 7.68, 0.43], [3.838, 10.504, 5.348], [8.172, 5.183, 0.785], [10.544, 4.76, 7.812], [3.593, 9.438, 2.166], [3.138, 7.718, 10.802], [5.925, 9.212, 0.75], [8.271, 4.337, 9.361], [5.61, 6.568, 10.665], [4.188, 7.56, 8.34], [7.666, 3.847, 6.235], [10.045, 2.274, 5.026], [8.9, 10.804, 3.993], [6.264, 5.33, 8.27], [9.711, 7.799, 3.488], [7.051, 0.897, 5.208], [7.211, 7.959, 3.049], [3.789, 9.83, 9.442], [10.687, 4.967, 4.779], [10.504, 9.072, 7.444], [0.173, 9.766, 5.048], [4.905, 3.985, 6.793], [2.244, 6.535, 3.98], [5.745, 10.646, 3.108], [7.512, 1.796, 8.82], [2.011, 8.817, 6.9], [5.976, 5.991, 5.81], [0.364, 7.219, 5.647], [2.74, 2.215, 8.701], [7.972, 0.561, 1.265], [0.029, 0.825, 10.406], [2.402, 5.516, 1.647], [0.989, 9.055, 10.094], [5.548, 1.949, 2.189], [10.78, 2.782, 1.872], [6.983, 7.9, 8.969], [8.131, 2.846, 3.167], [1.626, 1.045, 5.421], [8.628, 6.917, 6.445], [1.621, 3.486, 6.504], [9.81, 9.919, 1.216], [10.478, 0.961, 7.406], [10.345, 5.714, 2.099], [9.14, 9.525, 9.583], [4.101, 2.042, 5.325], [4.425, 1.412, 0.1]], "Si": [[7.856, 2.91, 9.936], [3.176, 0.83, 4.864], [7.008, 0.299, 8.415], [3.313, 5.829, 2.979], [10.697, 5.841, 9.019], [5.293, 2.716, 0.746], [6.414, 4.734, 6.711], [0.565, 8.735, 6.224]], "Sn": [[0.689, 2.131, 3.724], [2.028, 9.025, 0.87], [7.963, 9.683, 0.249], [7.248, 1.065, 3.144], [4.124, 0.352, 1.908], [1.322, 1.727, 7.349], [2.334, 8.278, 8.771], [0.82, 5.39, 6.502], [3.373, 3.873, 5.307], [8.571, 8.385, 7.793], [3.812, 5.749, 0.249], [7.528, 6.119, 9.971], [2.974, 0.618, 9.796], [10.036, 1.012, 1.036], [7.216, 7.321, 5.061], [0.339, 6.602, 3.58], [8.489, 6.678, 2.156], [5.287, 8.534, 9.91], [10.416, 9.678, 3.184], [5.326, 8.55, 2.688], [9.08, 0.614, 5.862], [8.849, 4.003, 4.636], [4.204, 5.567, 7.974], [5.776, 10.278, 5.666], [10.785, 10.477, 9.026], [10.001, 4.256, 0.743]]}}, "structure_relaxed_by_dft": {"cubic_cell_side_angstrom": 10.998, "positions_angstrom": {"O": [[9.134, 2.556, 10.873], [0.869, 8.426, 2.378], [4.259, 4.787, 3.799], [5.65, 0.075, 7.467], [1.612, 10.943, 8.34], [2.388, 10.981, 0.624], [4.439, 6.76, 2.193], [2.804, 0.963, 3.26], [8.273, 10.738, 7.529], [0.039, 5.101, 10.374], [3.231, 5.052, 9.473], [0.176, 0.481, 2.7], [1.919, 3.608, 3.848], [7.966, 5.644, 3.858], [7.359, 9.063, 6.063], [9.334, 6.777, 9.096], [6.658, 10.43, 9.743], [6.56, 2.937, 10.845], [5.338, 8.383, 4.706], [2.88, 5.639, 6.391], [4.485, 4.021, 0.93], [0.985, 6.654, 8.392], [8.158, 7.662, 0.426], [3.803, 10.443, 5.323], [8.125, 5.165, 0.792], [10.507, 4.739, 7.754], [3.563, 9.395, 2.169], [3.099, 7.685, 10.771], [5.896, 9.199, 0.766], [8.273, 4.321, 9.342], [5.593, 6.571, 10.622], [4.197, 7.575, 8.297], [7.671, 3.811, 6.222], [10.024, 2.273, 5.02], [8.855, 10.777, 3.983], [6.27, 5.305, 8.269], [9.665, 7.774, 3.498], [7.019, 0.931, 5.205], [7.188, 7.949, 3.03], [3.763, 9.813, 9.44], [10.662, 4.955, 4.748], [10.479, 9.046, 7.426], [0.163, 9.759, 5.042], [4.908, 3.944, 6.798], [2.247, 6.494, 3.961], [5.721, 10.605, 3.145], [7.479, 1.79, 8.764], [2.02, 8.798, 6.888], [5.962, 5.956, 5.824], [0.374, 7.208, 5.619], [2.699, 2.248, 8.724], [7.946, 0.554, 1.274], [0.06, 0.822, 10.39], [2.396, 5.481, 1.624], [0.964, 9.021, 10.063], [5.525, 1.938, 2.195], [10.774, 2.79, 1.864], [6.959, 7.892, 8.916], [8.141, 2.843, 3.131], [1.605, 1.053, 5.425], [8.592, 6.881, 6.433], [1.645, 3.49, 6.498], [9.79, 9.88, 1.218], [10.424, 0.977, 7.407], [10.321, 5.72, 2.067], [9.105, 9.517, 9.566], [4.094, 2.013, 5.312], [4.415, 1.387, 0.11]], "Si": [[7.842, 2.888, 9.892], [3.145, 0.81, 4.863], [6.959, 0.293, 8.377], [3.312, 5.783, 2.958], [10.656, 5.807, 8.977], [5.283, 2.695, 0.742], [6.418, 4.687, 6.715], [0.577, 8.721, 6.205]], "Sn": [[0.698, 2.138, 3.711], [1.994, 8.99, 0.87], [7.939, 9.661, 0.258], [7.22, 1.078, 3.143], [4.1, 0.338, 1.919], [1.303, 1.745, 7.347], [2.324, 8.238, 8.754], [0.843, 5.384, 6.474], [3.399, 3.856, 5.294], [8.547, 8.371, 7.755], [3.802, 5.734, 0.224], [7.504, 6.108, 9.93], [2.946, 0.631, 9.785], [10.017, 1.014, 1.043], [7.188, 7.287, 5.041], [0.345, 6.591, 3.559], [8.46, 6.662, 2.149], [5.285, 8.543, 9.874], [10.37, 9.651, 3.188], [5.295, 8.508, 2.688], [9.04, 0.625, 5.849], [8.836, 3.995, 4.618], [4.226, 5.594, 7.912], [5.747, 10.243, 5.615], [10.752, 10.449, 9.005], [9.959, 4.244, 0.738]]}}, "run_times": ["r²SCAN response to a field in our DFT code, 4 runs (99 to 102 atoms): 28 to 37 s each on one H100."]}